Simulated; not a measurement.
{"formula": "Ba3Zr2Se7", "space_group": "I4/mmm", "property": "surface energy and band edges", "of": {"face": "(1 0 1)", "termination": "half a plane of Ba, with Se at 0.49 Å beneath it as cut"}, "method": {"name": "r²SCAN+rVV10 on a slab, with HSE06 for the band edges that are marked so", "program": "dft", "known_error": "In our tests on ten faces, ionisation energies were on average 0.4 eV off in HSE06 and 0.8 in r²SCAN, and up to 1.1 and 1.7 too low (MgO), and seven faces' affinities 0.3 and 0.4 eV off on average, and up to 0.9 and 1.2; the surface energy is untested."}, "notes": ["The cut leaves half of one plane on each side, and a face that ends in a whole plane can have very different values.", "The cut breaks 17.0 Ba–Se (3.43 to 3.72 Å) and 2.8 Zr–Se (2.61 Å) bonds per nm², for the two new faces together.", "The slab is bare and stoichiometric. A learned potential (PET-OMat) chose its cut and starting positions, from which r²SCAN+rVV10 relaxed it, with its middle held. A reconstruction may have been missed."], "caution": "Some of these results are doubtful; see the notes after them.", "structure": {"cell": {"a": 5.209, "c": 26.641}, "sites": [["Ba", "2a", 0, 0, 0], ["Ba", "4e", 0, 0, 0.18], ["Zr", "4e", 0, 0, 0.3987], ["Se", "2b", 0, 0, 0.5], ["Se", "4e", 0, 0, 0.3], ["Se", "8g", 0, 0.5, 0.096]], "relaxed_in": "r²SCAN+rVV10", "starting_structure": "a calculated one from the Alexandria database", "slab": {"atoms": 72, "thickness_A": 15.3, "surface_cell": {"a": 10.42, "b": 13.82, "gamma": 100.9}}}, "values": {"surface_energy_J_per_m2": 0.53, "ionisation_energy_eV": 4.34, "electron_affinity_eV": 3.94, "ionisation_energy_hse06_eV": 4.57, "electron_affinity_hse06_eV": 3.83, "gap_at_face_eV": 0.4, "tensile_surface_stress_averaged_over_directions_N_per_m": 0.6, "outer_atoms_move_out_from_slab_middle_A": {"Ba": -0.63}}, "ground_state": {"method": "r²SCAN+rVV10", "program": "dft", "energy_above_hull_meV_per_atom": 55, "magnetic_order": "none"}, "notes_on_the_results": {"notes": ["Relaxed in a learned potential, the crystal itself gains a little by distorting, which may have lowered this surface energy by up to 0.03 J/m².", "The remaining notes are on the crystal's structure and ground state.", "In r²SCAN+rVV10, a gap as narrow as this crystal's is often half the real one, or less."]}, "run_times": {"this_property": ["The learned potential PET-OMat, first guess at the structure, which DFT may not use (12 atoms): 7 s on 4 vCPUs (AMD EPYC).", "The learned potential PET-OMat, screening and relaxations of candidate slabs, 3 runs (at most 128 atoms): from 83 s (1 face) to 7.3 min (14 faces) on 16 vCPUs, summing to 11 min.", "r²SCAN+rVV10 relaxation in a fixed cell, 6 runs (cell with vacuum): from 8 s (12 atoms, 25 k-points, 5 steps) to 13 min (120 atoms, 6 k-points, 11 steps) on 16 vCPUs (Intel Xeon), summing to 21 min.", "r²SCAN+rVV10 single point, 4 runs (12 atoms): from 12 s (16 k-points, cell with vacuum) to 37 s (96 k-points) on 4 vCPUs (Intel Xeon), summing to 93 s.", "r²SCAN+rVV10 single point, 14 runs: from 15 s (24 atoms, 36 k-points, cell with vacuum) to 21 min (120 atoms, 24 k-points, cell with vacuum) on 16 vCPUs (Intel Xeon), summing to 48 min.", "r²SCAN+rVV10 single point with band energies, 3 runs (cell with vacuum): from 35 s (24 atoms, 36 k-points, bands at 17 k-points) to 18 min (120 atoms, 6 k-points, bands at 14 k-points) on 16 vCPUs (Intel Xeon), summing to 24 min.", "r²SCAN+rVV10 single point with band energies, 2 runs (12 atoms, bands at 1 k-point): 11 s (49 k-points) and 13 s (64 k-points) on 4 vCPUs (Intel Xeon).", "HSE06 single point with band energies (12 atoms, 49 k-points, bands at 3 k-points): 33 s on 16 vCPUs (Intel Xeon).", "HSE06 single point, 2 runs (cell with vacuum): 16 s (12 atoms, 16 k-points) and 4.4 min (48 atoms, 4 k-points) on 16 vCPUs (Intel Xeon).", "Together these used 29 vCPU-hours.", "These runs were for 4 cuts of its faces together."]}}